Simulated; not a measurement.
{"formula": "Na2TlSbS4", "space_group": "P-42_1c", "property": "Bader charges", "method": {"name": "r²SCAN+rVV10, with Bader's analysis of the density", "program": "our DFT code", "known_error": "In our tests on over 100 crystals, our DFT code's and VASP's mean charges of an element differed by 0.01 e in the median, and by about 0.3 e at most, in perchlorates, where our DFT code's match a calculation with all the electrons."}, "notes": ["A Bader charge is not an oxidation state: in a salt it's usually smaller, and in an alloy it also counts how the atoms share the space.", "Our own script averages the atoms' charges, and gives any maximum of the density on a bond between two like atoms of a non-metal or metalloid to those atoms.", "The values leave out spin–orbit coupling.", "The remaining notes are on the crystal's structure and ground state.", "The gap in r²SCAN+rVV10 is typically 20 to 30% too narrow, by our tests."], "values": {"mean_charges_e": {"Na": 0.87, "Tl": 0.61, "Sb": 1.64, "S": -0.99}, "mean_basin_volumes_Å3": {"Na": 9.6, "Tl": 29.0, "Sb": 18.0, "S": 32.3}}, "structure": {"cell": {"a": 7.041, "c": 7.886}, "sites": [["Na", "4d", 0, 0.5, 0.104], ["Tl", "2a", 0, 0, 0], ["Sb", "2b", 0, 0, 0.5], ["S", "8e", 0.1682, 0.226, 0.3411]], "relaxed_in": "r²SCAN+rVV10", "starting_structure": "a calculated one, made by putting other elements into a structure from the Materials Project or the Crystallography Open Database and relaxing it with the learned potential PET-OMat"}, "ground_state": {"method": "r²SCAN+rVV10", "program": "our DFT code", "energy_above_hull_meV_per_atom": 0, "magnetic_order": "none"}, "run_times": {"this_property": ["Our DFT code, r²SCAN+rVV10 single point with Bader charges (16 atoms, 96 k-points): 43 s on 4 vCPUs (Intel Xeon)."]}}